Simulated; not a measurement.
{"formula": "Sr2CaIrO6", "space_group": "P2_1/c", "property": "electric field gradients and quadrupole couplings", "method": {"name": "r²SCAN", "program": "dft", "known_error": "These runs use the DFT code's usual PAW data, as the ground state did."}, "notes": ["The gradients are for atoms at rest. Vzz is the tensor's principal value of largest size. A coupling is the size of eQVzz/h, for the isotope's tabulated quadrupole moment Q (Stone, IAEA, INDC(NDS)-0833, 2021). A site's number counts its element's sites in the structure's order.", "Spin–orbit coupling is left out, which can move the gradients at and beside Ir. In our tests it moved some heavy elements' by next to nothing, and Bi's in Bi₂Se₃ by over half.", "The gradients are those of the magnetic state, whose order, uneven filling of the orbitals or slight distortion can give a site a gradient or an asymmetry that the structure's symmetry forbids. Where it makes a site's atoms differ, the largest is given. An NQR line leaves out the hyperfine field of that order, which would split it.", "The gradient at Ir depends on how its open d shell is filled, which spin–orbit coupling, left out here, can change. In our tests on four salts of Fe with nearly degenerate d orbitals, the splittings were mostly 1.6 to 3 times too large.", "The remaining notes are on the crystal's structure and ground state.", "The magnetic orders were compared without spin–orbit coupling, which is strong on Ir, and can change which is lowest.", "r²SCAN can choose the wrong magnetic order, or give one to a crystal that really has none."], "caution": "Some of these results are doubtful; see the notes after them.", "values": {"sites": {"Sr": {"Vzz_1e21_V_per_m2": -4.29, "asymmetry": 0.26, "isotope": "87Sr", "quadrupole_coupling_size_MHz": 31.6, "highest_NQR_line_MHz": 5.24}, "Ca": {"Vzz_1e21_V_per_m2": 0.39, "asymmetry": 0.85, "isotope": "43Ca", "quadrupole_coupling_size_MHz": 0.384, "highest_NQR_line_MHz": 0.076}, "Ir": {"Vzz_1e21_V_per_m2": -1.6, "asymmetry": 0.88, "Vzz_axis": "at 30° to its shortest bond (to O)", "isotope": "191Ir", "quadrupole_coupling_size_MHz": 31.6, "highest_NQR_line_MHz": 17.7}, "O1": {"Vzz_1e21_V_per_m2": 7.13, "asymmetry": 0.1, "isotope": "17O", "quadrupole_coupling_size_MHz": 4.41, "highest_NQR_line_MHz": 1.32}, "O2": {"Vzz_1e21_V_per_m2": 6.95, "asymmetry": 0.2, "isotope": "17O", "quadrupole_coupling_size_MHz": 4.3, "highest_NQR_line_MHz": 1.28}, "O3": {"Vzz_1e21_V_per_m2": 7.3, "asymmetry": 0.23, "isotope": "17O", "quadrupole_coupling_size_MHz": 4.52, "highest_NQR_line_MHz": 1.34}}}, "structure": {"cell": {"a": 5.751, "b": 5.856, "c": 9.969, "beta": 124.9}, "sites": [["Sr", "4e", 0.2596, 0.0437, 0.7497], ["Ca", "2a", 0, 0, 0], ["Ir", "2d", 0.5, 0, 0.5], ["O", "4e", 0.1931, 0.0232, 0.2716], ["O", "4e", 0.2702, 0.69, 0.0391], ["O", "4e", 0.3585, 0.2313, 0.0445]], "relaxed_in": "r²SCAN", "starting_structure": "a calculated one from the Materials Project"}, "ground_state": {"method": "r²SCAN", "program": "dft", "energy_above_hull_meV_per_atom": 0, "magnetic_order": "antiferromagnetic"}, "notes_on_the_results": {"notes": ["By Löwdin's projections in the DFT code, Ir's d orbitals hold 6.51 electrons, and dxy + dx²−y² − (dxz + dyz)/2 − dz² is −0.01, with z along the axis of Vzz. These counts move charge from anions to cations, so they compare only between sites with like neighbours, and to about 0.03 electron. A positive imbalance makes Vzz more positive, but uneven p orbitals, which aren't counted, often outweigh it.", "The gradient at Ir is less sure than the known error says.", "Where the asymmetry is near 1, Vzz's sign and axis say little.", "The remaining notes are on the crystal's structure and ground state.", "Without a U, the gap in r²SCAN of a compound with moments on an open d shell can be several times too narrow."]}, "run_times": {"this_property": ["r²SCAN single point with electric field gradients (20 atoms, 150 k-points, spin-polarised): 3.2 min on 4 vCPUs (Intel Xeon).", "r²SCAN single point (20 atoms, 150 k-points, spin-polarised): 53 s on 16 vCPUs (Intel Xeon).", "Together these used 27 vCPU-minutes."]}}